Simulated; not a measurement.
{"formula": "AgAu2Al2", "space_group": "P4/mbm", "property": "Mössbauer parameters", "of": {"nucleus": "197Au"}, "method": {"name": "r²SCAN", "program": "dft", "known_error": "Those of linear gold(I) were 11 to 38% too small, and those of square-planar gold(III) up to 1.9 mm/s off, most of all where the measured one is near zero."}, "notes": ["Spin–orbit coupling is left out, which can move the gradients at and beside Au. In our tests it moved some heavy elements' by next to nothing, and Bi's in Bi₂Se₃ by over half.", "The line was fitted to shifts from −1.47 to +2.45 mm/s, so one outside that range may be further off."], "structure": {"cell": {"a": 7.438, "c": 3.065}, "sites": [["Ag", "2a", 0, 0, 0], ["Au", "4g", 0.1407, 0.6407, 0], ["Al", "4h", 0.3413, 0.8413, 0.5]], "relaxed_in": "r²SCAN", "starting_structure": "a calculated one from the Alexandria database"}, "values": {"sites": {"Au": {"isomer_shift_mm_per_s": null, "quadrupole_splitting_mm_per_s": 0.56, "Vzz_1e21_V_per_m2": 5.21, "asymmetry": 0.31, "Vzz_axis": "along c"}}}, "ground_state": {"method": "r²SCAN", "program": "dft", "energy_above_hull_meV_per_atom": 112, "magnetic_order": "none"}, "notes_on_the_results": {"notes": ["The parameters are for atoms at rest. Velocities are for the γ ray of 77.3 keV. The splitting has the sign of eQVzz, for the ground level's tabulated quadrupole moment Q of +547 mb (Stone, IAEA, INDC(NDS)-0833, 2021).", "At Au the isomer shift comes out as +4.27 mm/s.", "At Au, a coarser mesh of k-points changes the quadrupole splitting by 0.04 mm/s.", "By Löwdin's projections in the DFT code, Au's d orbitals hold 9.59 electrons, and dxy + dx²−y² − (dxz + dyz)/2 − dz² is −0.01, with z along the axis of Vzz. These counts move charge from anions to cations, so they compare only between sites with like neighbours, and to about 0.03 electron. A positive imbalance makes Vzz more positive, but uneven p orbitals, which aren't counted, often outweigh it.", "The isomer shift is against a source in Pt, from the density at the nucleus by a straight line that is fitted to the measured shifts of 12 sites. It misses those by nearly a fifth of their range, so the shift isn't given as a value."]}, "run_times": {"this_property": ["r²SCAN single point with electric field gradients (10 atoms, 2,304 k-points): 56 s on 4 vCPUs (Intel Xeon).", "r²SCAN single point with electric field gradients on a coarser k-mesh as a check (10 atoms, 1,078 k-points): 72 s on 4 vCPUs (Intel Xeon).", "r²SCAN single point (10 atoms, 500 k-points): 34 s on 4 vCPUs (Intel Xeon).", "Together these used 11 vCPU-minutes."]}}